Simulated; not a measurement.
{"material": "amorphous SiO₂/largely crystalline HfO₂ with an oxide layer of 75% Sn and 25% W", "family": "dipole layers between amorphous silica and largely crystalline hafnia", "design": {"dopant": "Sn", "codopant": "W", "share": 25}, "added_cations_1e14_per_cm2": {"Sn": 5.44, "W": 1.81}, "method": "Learned potentials made this structure. NEP89 quenched the two films, and PET-MAD relaxed them, and then, with every mass set to 25 u, melted the middle of the stack at 5000 K, held it at 3200 K for 4.5 ps, cooled it to 1400 K in 9 ps and then to 100 K, and relaxed it. r²SCAN at 500 eV (PAW, Γ point, dipole correction) then relaxed it for up to 12 steps, towards 0.12 eV/Å. Atoms tagged 0 stayed where the potentials put them, and those tagged 2 moved as one body. The undoped stacks' and crystalline oxides' values were calculated beforehand in the DFT code, with the same PAW files. A threshold shift is the vacuum step of a blank, which is the same stack with a layer of HfO₂, less this stack's.", "check_against_measurements": "This method missed its check: for six elements, differences between mean shifts were 0.32 V off, where 0.25 was allowed and predicting no change gives 0.44. That supports a large change's direction, and not its size. The other quantities are unchecked. No measured shift was compared for Sn. No measured shift was compared for W.", "limits": "There is no silicon channel, gate metal or fixed charge, and the layer was put at the interface by hand. The potentials have no explicit long-range electrostatics. PET-MAD's energies favour large dipoles more than r²SCAN's do, so it probably exaggerates differences between layers. The slab's free faces can set its gap. The melt's height is fixed by an assumed volume for each oxide, which the added thickness mostly repeats.", "note": "This is one small glass. Its step scatters from glass to glass by 0.6 to 1.2 V, depending on the layer, so only the mean of many is a prediction. A state's shares are as the DFT code divides it among the atoms, and another division would give other shares.", "zero_of_the_shifts": "The blank only adds HfO₂ to HfO₂, which should shift nothing, yet its vacuum step lies 0.26 ± 0.05 V from that of the stack with no layer, for an unknown cause. So the zero of these shifts is unsure by about that much, and those from the blank were mostly more negative than the measured ones. This layer's mean shift is negative from the blank and positive from the stack with no layer, so the calculation doesn't show which way it moves a threshold.", "threshold_shift_of_all_cells_V": {"mean": -0.111, "standard_error": 0.076, "cells": 116, "mean_from_the_stack_with_no_layer": 0.153}, "r2SCAN": {"vacuum_step_hafnia_less_silica_eV": -1.331, "slab_gap_eV": 1.906, "highest_filled_state_shares": {"O": 0.95, "Si": 0.01, "Hf": 0.04, "Sn": 0.0, "W": 0.0}, "lowest_empty_state_shares": {"O": 0.55, "Si": 0.04, "Hf": 0.01, "Sn": 0.38, "W": 0.01}, "threshold_shift_V": -0.258, "largest_force_left_eV_per_angstrom": 0.918, "dopants": {"Sn": {"effective_coordination_number": 4.61, "oxygen_bond_angstrom": 2.018, "share_of_its_oxygens_on_Si": 0.46, "share_of_its_oxygens_on_Hf": 0.33}, "W": {"effective_coordination_number": 5.61, "oxygen_bond_angstrom": 1.926, "share_of_its_oxygens_on_Si": 0.08, "share_of_its_oxygens_on_Hf": 0.58}}, "Si_O_Si_bridges": 41, "oxygens_on_one_Si": 14, "O_O_bonds": 0}, "structure_from_the_learned_potentials": {"cell_angstrom": [10.5, 10.5, 30.0], "elements": "O Si O O Si O O O O O O O Si Si O O Si Si O O Si O O O O O O Si Si O Si Si O Si Si Si O Si O O O Si Si O O O O O Si Si O O Si Si O O O O O O Si O O O O Si O O O O Si O O O O Hf O O Hf O O O O O O O Hf O O O O O O Hf O O O O Hf O O O Hf Hf O O Hf Hf O O O O O O O O Hf O Hf O Hf Hf O Hf O Hf O Hf O Hf Hf O Hf O O Hf O Hf Hf O O Hf O Hf Sn O Sn O O O O O O W Sn W O O O O Sn O O Sn O O O O Sn O", "tags": "11101010001001110000010010011111101100010101111100010010000101001011001012222211221111222121212211221211112221111112122212222121211121212221121111111111111111111111111111", "positions_angstrom": [[4.302, 5.409, 10.369], [1.944, 8.277, 12.247], [0.077, 2.102, 10.754], [10.174, 3.996, 5.448], [3.729, 1.548, 16.976], [6.128, 1.006, 5.926], [5.972, 1.406, 10.59], [4.032, 7.667, 8.549], [0.287, 7.834, 7.764], [8.171, 8.088, 8.114], [4.091, 0.944, 12.242], [9.475, 1.37, 5.839], [5.433, 10.312, 6.82], [3.399, 4.225, 9.806], [9.68, 8.642, 10.135], [9.109, 0.225, 11.706], [9.619, 8.668, 8.514], [2.504, 10.096, 7.082], [2.319, 4.42, 5.827], [2.261, 8.677, 6.28], [0.765, 8.012, 6.22], [6.906, 6.942, 10.178], [1.303, 0.606, 6.709], [10.314, 9.224, 5.609], [8.381, 8.509, 12.62], [5.412, 8.695, 6.503], [7.575, 3.194, 5.75], [1.605, 7.137, 14.937], [4.462, 9.864, 12.111], [3.971, 2.764, 10.213], [7.133, 8.9, 13.652], [9.007, 1.618, 10.92], [10.028, 4.437, 10.09], [4.936, 7.294, 7.245], [4.806, 2.141, 11.425], [0.507, 3.66, 11.091], [6.409, 2.52, 8.052], [6.594, 1.3, 9.114], [6.242, 6.45, 7.692], [1.953, 4.152, 10.552], [8.523, 5.543, 8.672], [9.524, 9.182, 11.679], [10.264, 0.127, 6.493], [8.182, 1.336, 9.536], [0.095, 4.066, 12.59], [3.204, 9.135, 12.821], [6.56, 7.494, 14.209], [5.899, 9.531, 12.745], [9.132, 2.937, 6.157], [0.816, 5.0, 6.08], [6.099, 10.469, 8.303], [2.298, 7.956, 10.662], [6.217, 2.586, 6.427], [9.75, 4.507, 8.546], [1.838, 7.057, 13.311], [9.269, 3.171, 7.761], [0.504, 5.069, 7.678], [4.152, 6.164, 6.369], [0.719, 6.55, 5.516], [4.433, 9.394, 10.539], [3.755, 4.588, 6.599], [7.856, 2.359, 14.918], [2.544, 9.824, 8.674], [3.454, 4.271, 8.163], [0.515, 9.021, 12.294], [7.463, 6.754, 8.685], [3.646, 2.232, 18.569], [5.201, 3.257, 12.56], [3.888, 0.28, 6.679], [4.923, 3.544, 6.101], [3.31, 8.687, 9.597], [9.679, 10.195, 7.956], [1.105, 5.92, 18.862], [2.832, 2.374, 22.532], [0.107, 2.366, 22.726], [4.237, 7.615, 23.022], [2.865, 0.617, 24.483], [8.116, 0.618, 24.483], [10.3, 4.243, 19.089], [1.526, 0.615, 20.247], [0.1, 5.862, 22.731], [8.11, 4.117, 24.498], [1.459, 3.865, 20.232], [9.106, 5.93, 18.943], [7.676, 1.149, 17.173], [4.042, 9.266, 19.115], [9.483, 4.113, 23.022], [2.86, 4.114, 24.492], [0.426, 0.611, 24.542], [1.434, 7.656, 20.672], [2.824, 5.86, 22.535], [3.936, 4.152, 20.781], [8.074, 5.86, 22.536], [7.797, 5.86, 20.484], [8.083, 2.376, 22.536], [0.107, 9.361, 22.723], [6.755, 0.451, 20.607], [6.78, 7.752, 20.589], [1.574, 2.365, 24.114], [8.113, 7.613, 24.487], [5.166, 4.339, 17.353], [5.672, 7.62, 24.552], [5.362, 7.657, 19.115], [5.322, 0.449, 19.125], [1.112, 8.609, 15.391], [6.814, 4.042, 20.773], [4.236, 4.117, 23.022], [6.825, 2.368, 24.119], [5.353, 9.365, 22.73], [9.198, 0.605, 20.94], [1.376, 8.947, 18.484], [9.837, 0.257, 16.504], [9.292, 7.647, 20.908], [3.746, 6.158, 18.656], [3.028, 6.887, 15.723], [0.422, 7.614, 24.547], [5.357, 4.02, 19.322], [5.676, 0.617, 24.544], [9.488, 7.611, 23.019], [5.669, 4.117, 24.551], [8.034, 9.422, 20.353], [4.242, 0.618, 23.018], [2.861, 7.613, 24.489], [6.82, 5.866, 24.122], [5.358, 2.369, 22.729], [7.898, 2.238, 20.419], [5.35, 5.868, 22.736], [7.134, 6.241, 15.586], [2.831, 9.364, 22.534], [2.554, 5.895, 20.34], [10.44, 7.567, 19.218], [2.215, 1.048, 16.65], [1.573, 9.361, 24.114], [4.047, 0.687, 20.858], [8.083, 9.364, 22.535], [2.602, 2.213, 20.398], [0.419, 4.112, 24.548], [9.493, 0.613, 23.017], [6.823, 9.365, 24.116], [9.295, 4.171, 20.916], [9.152, 9.079, 18.658], [1.569, 5.861, 24.118], [6.278, 5.811, 19.166], [2.516, 9.381, 20.36], [1.118, 4.074, 15.536], [8.195, 2.683, 11.843], [8.099, 9.622, 16.806], [7.945, 4.104, 16.803], [2.7, 4.511, 16.721], [6.613, 9.352, 18.55], [5.083, 5.257, 15.063], [5.476, 7.038, 17.006], [2.383, 3.794, 14.021], [8.72, 2.542, 16.536], [8.855, 3.53, 13.496], [4.101, 5.717, 16.775], [8.22, 7.624, 16.462], [4.308, 2.379, 15.745], [7.524, 9.863, 14.875], [0.081, 3.448, 17.205], [1.078, 9.967, 16.806], [0.577, 5.967, 15.367], [6.246, 2.29, 19.101], [5.749, 6.14, 11.606], [4.014, 7.418, 20.852], [4.796, 0.392, 17.202], [9.002, 2.652, 18.814], [8.051, 5.167, 14.194], [4.288, 3.605, 14.273], [10.118, 2.878, 14.975]]}, "structure_after_r2SCAN": {"cell_angstrom": [10.5, 10.5, 30.0], "elements": "O Si O O Si O O O O O O O Si Si O O Si Si O O Si O O O O O O Si Si O Si Si O Si Si Si O Si O O O Si Si O O O O O Si Si O O Si Si O O O O O O Si O O O O Si O O O O Si O O O O Hf O O Hf O O O O O O O Hf O O O O O O Hf O O O O Hf O O O Hf Hf O O Hf Hf O O O O O O O O Hf O Hf O Hf Hf O Hf O Hf O Hf O Hf Hf O Hf O O Hf O Hf Hf O O Hf O Hf Sn O Sn O O O O O O W Sn W O O O O Sn O O Sn O O O O Sn O", "tags": "11101010001001110000010010011111101100010101111100010010000101001011001012222211221111222121212211221211112221111112122212222121211121212221121111111111111111111111111111", "positions_angstrom": [[4.575, 5.238, 10.546], [1.915, 8.193, 12.139], [0.211, 2.095, 10.454], [10.174, 3.996, 5.448], [3.894, 0.965, 16.312], [6.128, 1.006, 5.926], [6.072, 1.261, 10.604], [4.032, 7.667, 8.549], [0.287, 7.834, 7.764], [8.171, 8.088, 8.114], [4.102, 0.942, 12.198], [9.475, 1.37, 5.839], [5.433, 10.312, 6.82], [3.547, 4.173, 9.803], [9.762, 8.588, 10.103], [9.277, 0.259, 11.541], [9.619, 8.668, 8.514], [2.504, 10.096, 7.082], [2.319, 4.42, 5.827], [2.261, 8.677, 6.28], [0.765, 8.012, 6.22], [6.962, 6.759, 10.28], [1.303, 0.606, 6.709], [10.314, 9.224, 5.609], [8.349, 8.481, 12.349], [5.412, 8.695, 6.503], [7.575, 3.194, 5.75], [1.51, 6.725, 14.599], [4.359, 9.838, 12.036], [4.068, 2.66, 10.065], [6.99, 8.58, 13.226], [9.158, 1.535, 10.56], [10.148, 4.499, 10.073], [4.936, 7.294, 7.245], [4.874, 2.038, 11.291], [0.631, 3.615, 10.968], [6.409, 2.52, 8.052], [6.594, 1.3, 9.114], [6.242, 6.45, 7.692], [2.106, 4.145, 10.554], [8.523, 5.543, 8.672], [9.582, 9.187, 11.592], [10.264, 0.127, 6.493], [8.213, 1.175, 9.312], [0.102, 3.897, 12.485], [3.118, 9.097, 12.766], [6.406, 7.022, 13.355], [5.817, 9.415, 12.507], [9.132, 2.937, 6.157], [0.816, 5.0, 6.08], [6.099, 10.469, 8.303], [2.252, 7.909, 10.566], [6.217, 2.586, 6.427], [9.75, 4.507, 8.546], [1.869, 6.838, 13.011], [9.269, 3.171, 7.761], [0.504, 5.069, 7.678], [4.152, 6.164, 6.369], [0.719, 6.55, 5.516], [4.336, 9.448, 10.471], [3.755, 4.588, 6.599], [7.723, 1.988, 14.346], [2.544, 9.824, 8.674], [3.454, 4.271, 8.163], [0.5, 8.943, 12.312], [7.463, 6.754, 8.685], [3.867, 1.775, 17.804], [5.415, 3.198, 12.304], [3.888, 0.28, 6.679], [4.923, 3.544, 6.101], [3.271, 8.675, 9.55], [9.679, 10.195, 7.956], [1.448, 5.404, 18.105], [3.193, 1.843, 21.763], [0.468, 1.834, 21.958], [4.598, 7.084, 22.253], [3.226, 0.086, 23.714], [8.477, 0.086, 23.715], [10.622, 3.769, 18.315], [1.827, 0.167, 19.452], [0.461, 5.331, 21.962], [8.471, 3.585, 23.729], [1.759, 3.376, 19.495], [9.457, 5.438, 18.177], [7.794, 0.733, 16.499], [4.38, 8.708, 18.497], [9.844, 3.581, 22.254], [3.222, 3.583, 23.724], [0.787, 0.08, 23.773], [1.799, 7.134, 19.931], [3.185, 5.329, 21.766], [4.271, 3.626, 20.006], [8.435, 5.329, 21.768], [8.137, 5.348, 19.711], [8.444, 1.845, 21.768], [0.468, 8.829, 21.954], [7.06, -0.063, 19.862], [7.13, 7.223, 19.85], [1.935, 1.834, 23.346], [8.474, 7.082, 23.719], [5.441, 3.983, 16.468], [6.033, 7.089, 23.783], [5.676, 7.123, 18.456], [5.596, -0.065, 18.405], [0.806, 8.062, 15.146], [7.085, 3.584, 19.985], [4.598, 3.585, 22.253], [7.186, 1.837, 23.35], [5.714, 8.834, 21.962], [9.511, 0.12, 20.108], [1.682, 8.528, 17.84], [9.899, -0.098, 15.852], [9.65, 7.148, 20.131], [4.059, 5.527, 17.982], [2.942, 6.602, 15.425], [0.783, 7.082, 23.778], [5.643, 3.586, 18.497], [6.037, 0.085, 23.776], [9.849, 7.08, 22.25], [6.03, 3.585, 23.782], [8.382, 8.932, 19.634], [4.603, 0.087, 22.25], [3.222, 7.082, 23.721], [7.181, 5.334, 23.354], [5.719, 1.838, 21.96], [8.133, 1.762, 19.681], [5.711, 5.337, 21.967], [7.13, 5.665, 15.128], [3.192, 8.832, 21.765], [2.856, 5.352, 19.67], [10.818, 7.043, 18.48], [2.365, 0.56, 15.923], [1.934, 8.83, 23.346], [4.338, 0.184, 20.093], [8.444, 8.832, 21.766], [2.922, 1.744, 19.666], [0.78, 3.581, 23.78], [9.854, 0.081, 22.248], [7.184, 8.834, 23.348], [9.612, 3.617, 20.117], [9.481, 8.546, 17.853], [1.93, 5.329, 23.35], [6.684, 5.325, 18.282], [2.808, 8.935, 19.651], [1.138, 3.521, 14.668], [8.27, 2.692, 11.273], [8.276, 9.077, 16.22], [8.245, 3.903, 15.849], [2.928, 4.004, 15.761], [6.924, 8.844, 17.837], [4.984, 5.051, 14.276], [5.606, 6.645, 16.246], [2.473, 3.07, 13.298], [8.832, 2.095, 15.913], [8.723, 3.179, 13.064], [4.175, 5.35, 16.096], [8.3, 7.052, 15.65], [4.613, 1.744, 15.115], [7.232, 9.302, 14.608], [0.322, 2.887, 16.451], [1.118, 9.624, 16.313], [0.609, 5.414, 14.853], [6.436, 1.806, 18.406], [6.206, 5.59, 11.704], [4.404, 6.782, 20.111], [4.896, -0.24, 16.552], [9.051, 2.363, 17.949], [7.54, 4.836, 13.132], [4.298, 3.179, 13.955], [10.078, 2.259, 14.311]]}, "run_times": ["melt and quench of 2 cells with the learned potential PET-MAD, 64 runs (170 atoms): 2,104 to 5,144 s each on 4 vCPUs (AMD EPYC, Intel Xeon).", "r²SCAN relaxation, 128 runs (170 atoms): 124 to 938 s each on 16 vCPUs (AMD EPYC, Intel Xeon).", "HSE06 single point, 3 runs (170 atoms): 432 to 1,078 s each on 16 vCPUs (AMD EPYC, Intel Xeon)."]}